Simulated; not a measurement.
{"material": "amorphous SiO₂/largely crystalline HfO₂ with an oxide layer of 75% P and 25% Nb", "family": "dipole layers between amorphous silica and largely crystalline hafnia", "design": {"dopant": "Nb", "codopant": "P", "share": 75}, "added_cations_1e14_per_cm2": {"Nb": 1.81, "P": 5.44}, "method": "Learned potentials made this structure. NEP89 quenched the two films, and PET-MAD relaxed them, and then, with every mass set to 25 u, melted the middle of the stack at 5000 K, held it at 3200 K for 4.5 ps, cooled it to 1400 K in 9 ps and then to 100 K, and relaxed it. r²SCAN at 500 eV (PAW, Γ point, dipole correction) then relaxed it for up to 12 steps, towards 0.12 eV/Å. Atoms tagged 0 stayed where the potentials put them, and those tagged 2 moved as one body. The undoped stacks' and crystalline oxides' values were calculated beforehand in the DFT code, with the same PAW files. A threshold shift is the vacuum step of a blank, which is the same stack with a layer of HfO₂, less this stack's. Each film's order is measured by the strongest Bragg peak of its outermost 12 cations, which is 1 in a perfect crystal. With only that many atoms, even a glass has a sizeable peak by chance. They are mostly atoms that are held during the melt, so either film can be less ordered nearer the layer. A cell counts only if a chain of bonds to oxygen joins the silica to the hafnia. By our own rule, a bond is within 1.25 times the sum of two covalent radii, or 3.1 Å for Ag, Cd, Hg, Tl, Pb, Bi and Po. This test wasn't applied to the blank's cells, or to those of the check against measurements. In trials with P alone, no chain of bonds joined the silica to the hafnia in 3 of 16 cells. The shift of such a cell is that of two separate faces with the oxide between them, and not of a bonded gate stack.", "check_against_measurements": "This method missed its check: for six elements, differences between mean shifts were 0.32 V off, where 0.25 was allowed and predicting no change gives 0.44. That supports a large change's direction, and not its size. The other quantities are unchecked. No measured shift was compared for Nb. No measured shift was compared for P.", "limits": "There is no silicon channel, gate metal or fixed charge, and the layer was put at the interface by hand. The potentials have no explicit long-range electrostatics. PET-MAD's energies favour large dipoles more than r²SCAN's do, so it probably exaggerates differences between layers. The slab's free faces can set its gap. The melt's height is fixed by an assumed volume for each oxide, which the added thickness mostly repeats.", "zero_of_the_shifts": "The blank only adds HfO₂ to HfO₂, which should shift nothing, yet its vacuum step lies 0.26 ± 0.05 V from that of the stack with no layer, for an unknown cause. So the zero of these shifts is unsure by about that much, and those from the blank were mostly more negative than the measured ones.", "threshold_shift_of_all_cells_V": {"mean": -0.595, "standard_error": 0.086, "cells": 114, "mean_from_the_stack_with_no_layer": -0.318}, "r2SCAN": {"vacuum_step_hafnia_less_silica_eV": 1.051, "slab_gap_eV": 2.677, "highest_filled_state_shares": {"O": 0.95, "Si": 0.0, "Hf": 0.05, "P": 0.0, "Nb": 0.0}, "lowest_empty_state_shares": {"O": 0.33, "Si": 0.01, "Hf": 0.0, "P": 0.01, "Nb": 0.64}, "threshold_shift_V": -2.019, "largest_force_left_eV_per_angstrom": 0.24, "dopants": {"Nb": {"effective_coordination_number": 4.17, "oxygen_bond_angstrom": 1.89, "share_of_its_oxygens_on_Si": 0.2, "share_of_its_oxygens_on_Hf": 0.5}, "P": {"effective_coordination_number": 3.9, "oxygen_bond_angstrom": 1.533, "share_of_its_oxygens_on_Si": 0.18, "share_of_its_oxygens_on_Hf": 0.5}}, "strongest_Bragg_peak_of_the_outermost": {"Hf": 1.0, "Si": 0.53}, "fewest_bonds_to_cut_to_part_the_films": 6, "Si_O_Si_bridges": 44, "oxygens_on_one_Si": 8, "O_O_bonds": 0}, "structure_from_the_learned_potentials": {"cell_angstrom": [10.5, 10.5, 30.0], "elements": "O O O Si O O Si O O Si Si Si O O Si Si O Si O Si O Si Si Si O O Si O Si O O O Si Si O O Si O O Si O O Si O O O O O O O O O O Si O Si Si O O Si O O O O O O O O Si O O O O Hf Hf O O O O O O O O Hf Hf O O Hf O O O Hf O O O O Hf Hf O O O O Hf O Hf O O O Hf O Hf Hf O O O O O Hf Hf Hf O O O Hf Hf O O Hf O Hf O O O Hf O Hf O O O O Hf O Hf O P O O Nb O P O O P O O O O O P O O O O O O O O O O Nb P P", "tags": "0110111100111100010000100000110111010111101111010000110011100111100010102121122122212112121111111122221112222122121112211221221112222211211222111111111111111111111111111111", "positions_angstrom": [[9.99, 1.163, 5.292], [6.912, 0.783, 11.11], [5.949, 9.572, 13.086], [6.334, 0.602, 7.082], [10.375, 8.15, 9.196], [8.532, 5.028, 12.373], [8.943, 2.719, 10.681], [0.495, 9.36, 11.338], [8.33, 4.993, 7.785], [7.31, 4.896, 9.049], [0.097, 1.697, 9.146], [4.321, 8.461, 9.851], [8.418, 9.298, 10.358], [10.464, 2.961, 10.165], [10.016, 8.405, 7.673], [2.273, 7.023, 6.902], [2.165, 5.665, 6.004], [7.983, 6.434, 11.651], [5.89, 4.426, 8.368], [10.462, 2.546, 6.081], [2.137, 4.033, 8.073], [7.879, 7.685, 5.859], [4.272, 5.62, 11.324], [8.198, 4.75, 6.168], [9.816, 9.944, 7.172], [5.176, 10.099, 6.53], [4.969, 8.501, 6.752], [7.59, 0.715, 6.064], [3.137, 1.676, 12.797], [7.363, 6.094, 10.144], [8.616, 7.689, 7.296], [2.213, 2.888, 12.053], [1.796, 4.453, 11.943], [9.815, 8.513, 10.65], [2.608, 6.528, 8.427], [7.813, 3.61, 10.012], [9.007, 10.452, 5.847], [3.022, 5.451, 12.374], [3.864, 4.793, 9.978], [7.702, 0.129, 9.875], [5.148, 9.649, 10.575], [3.49, 7.952, 6.308], [6.279, 8.112, 13.821], [9.396, 7.211, 11.465], [8.968, 1.258, 9.704], [5.512, 4.782, 11.981], [8.546, 9.016, 5.095], [2.742, 0.888, 14.24], [6.987, 0.029, 8.447], [0.841, 7.789, 6.951], [8.214, 6.169, 5.325], [1.482, 3.083, 5.721], [4.486, 7.145, 10.806], [5.618, 0.036, 11.854], [6.249, 7.796, 6.014], [5.566, 3.624, 6.969], [2.466, 5.115, 9.231], [7.002, 7.253, 12.584], [1.16, 0.577, 9.48], [2.477, 4.132, 6.489], [10.492, 2.224, 7.664], [9.229, 3.609, 14.263], [4.725, 1.326, 12.292], [2.781, 9.042, 9.895], [4.964, 7.292, 14.273], [5.664, 2.043, 7.282], [4.088, 3.887, 6.341], [4.992, 8.235, 8.341], [1.802, 10.099, 10.677], [6.736, 4.058, 5.921], [1.396, 5.035, 10.447], [9.41, 3.754, 5.738], [3.561, 0.525, 22.891], [10.055, 3.851, 18.534], [2.148, 5.782, 23.376], [9.122, 1.125, 14.55], [4.555, 2.215, 21.054], [8.769, 2.283, 24.856], [8.771, 9.279, 24.857], [8.972, 9.448, 16.908], [1.033, 0.532, 23.091], [6.284, 4.033, 23.091], [0.711, 9.283, 24.903], [5.876, 0.834, 20.45], [10.065, 0.531, 24.483], [7.793, 1.661, 17.074], [1.449, 8.938, 17.567], [2.149, 9.282, 23.376], [3.891, 2.992, 13.78], [8.77, 5.783, 24.858], [5.515, 4.662, 17.504], [9.74, 0.738, 16.999], [10.359, 0.368, 18.95], [6.089, 10.312, 16.951], [7.636, 5.949, 21.23], [7.44, 2.087, 21.323], [8.737, 7.736, 20.708], [8.072, 3.996, 20.8], [8.812, 7.526, 22.898], [3.519, 9.28, 24.849], [8.813, 0.527, 22.9], [0.71, 2.283, 24.904], [4.697, 6.166, 15.935], [9.968, 7.792, 19.171], [6.407, 5.927, 18.961], [6.285, 0.534, 23.09], [3.56, 4.029, 22.893], [1.032, 4.032, 23.088], [4.812, 7.532, 24.478], [10.286, 2.713, 17.069], [7.401, 9.283, 23.384], [2.147, 2.283, 23.375], [7.646, 9.373, 21.346], [5.958, 2.282, 24.904], [4.774, 6.299, 20.129], [3.735, 8.869, 18.525], [10.086, 9.395, 21.12], [4.812, 0.531, 24.476], [10.065, 4.031, 24.482], [7.236, 8.684, 17.101], [5.052, 9.599, 20.717], [1.034, 7.531, 23.09], [6.286, 7.533, 23.092], [4.254, 4.106, 20.751], [4.812, 4.032, 24.477], [5.959, 5.782, 24.905], [1.13, 4.993, 18.946], [0.832, 9.079, 19.575], [6.166, 4.132, 20.125], [7.399, 2.283, 23.382], [3.518, 2.28, 24.846], [3.519, 5.783, 24.848], [0.712, 5.781, 24.902], [10.065, 7.531, 24.482], [3.207, 7.446, 16.515], [3.838, 8.135, 20.574], [3.562, 7.528, 22.891], [9.652, 2.788, 20.157], [2.256, 9.227, 21.164], [8.81, 4.03, 22.9], [7.4, 5.783, 23.384], [5.959, 9.284, 24.904], [9.001, 0.547, 20.656], [10.454, 5.978, 20.947], [1.274, 5.881, 20.199], [0.471, 4.68, 12.866], [7.572, 0.389, 19.378], [5.566, 3.598, 13.52], [0.959, 0.44, 15.891], [8.632, 2.24, 13.743], [3.456, 3.627, 18.981], [2.891, 1.849, 16.629], [6.314, 1.322, 17.174], [2.354, 5.269, 21.156], [7.387, 7.7, 19.068], [5.515, 2.189, 16.157], [7.193, 8.337, 15.106], [3.265, 9.917, 16.185], [2.427, 0.709, 15.749], [5.538, 1.698, 18.489], [7.107, 2.393, 13.639], [2.495, 0.444, 11.815], [9.06, 2.221, 12.207], [5.945, 7.028, 17.191], [9.589, 6.098, 14.492], [3.361, 4.587, 16.174], [1.959, 7.189, 19.748], [8.33, 4.798, 18.878], [5.855, 4.805, 14.766], [4.148, 3.356, 17.282], [9.615, 4.992, 13.561], [2.902, 8.735, 17.249]]}, "structure_after_r2SCAN": {"cell_angstrom": [10.5, 10.5, 30.0], "elements": "O O O Si O O Si O O Si Si Si O O Si Si O Si O Si O Si Si Si O O Si O Si O O O Si Si O O Si O O Si O O Si O O O O O O O O O O Si O Si Si O O Si O O O O O O O O Si O O O O Hf Hf O O O O O O O O Hf Hf O O Hf O O O Hf O O O O Hf Hf O O O O Hf O Hf O O O Hf O Hf Hf O O O O O Hf Hf Hf O O O Hf Hf O O Hf O Hf O O O Hf O Hf O O O O Hf O Hf O P O O Nb O P O O P O O O O O P O O O O O O O O O O Nb P P", "tags": "0110111100111100010000100000110111010111101111010000110011100111100010102121122122212112121111111122221112222122121112211221221112222211211222111111111111111111111111111111", "positions_angstrom": [[9.99, 1.163, 5.292], [6.864, 0.94, 11.004], [5.857, 9.833, 12.941], [6.334, 0.602, 7.082], [10.344, 8.196, 9.201], [8.415, 5.191, 12.39], [8.945, 2.762, 10.628], [0.506, 9.413, 11.326], [8.33, 4.993, 7.785], [7.31, 4.896, 9.049], [0.095, 1.72, 9.141], [4.306, 8.521, 9.836], [8.418, 9.388, 10.395], [10.453, 3.017, 10.099], [10.016, 8.405, 7.673], [2.273, 7.023, 6.902], [2.165, 5.665, 6.004], [7.9, 6.554, 11.595], [5.89, 4.426, 8.368], [10.462, 2.546, 6.081], [2.137, 4.033, 8.073], [7.879, 7.685, 5.859], [4.248, 5.696, 11.339], [8.198, 4.75, 6.168], [9.816, 9.944, 7.172], [5.176, 10.099, 6.53], [4.969, 8.501, 6.752], [7.59, 0.715, 6.064], [3.051, 1.929, 12.6], [7.354, 6.142, 10.081], [8.616, 7.689, 7.296], [2.061, 3.052, 11.841], [1.696, 4.632, 11.868], [9.806, 8.578, 10.664], [2.608, 6.528, 8.427], [7.799, 3.642, 10.004], [9.007, 10.452, 5.847], [2.914, 5.628, 12.298], [3.819, 4.83, 10.003], [7.693, 0.189, 9.869], [5.085, 9.8, 10.46], [3.49, 7.952, 6.308], [6.16, 8.354, 13.607], [9.357, 7.272, 11.444], [8.962, 1.302, 9.664], [5.467, 4.904, 12.019], [8.546, 9.016, 5.095], [2.531, 1.215, 14.009], [6.987, 0.029, 8.447], [0.841, 7.789, 6.951], [8.214, 6.169, 5.325], [1.482, 3.083, 5.721], [4.48, 7.215, 10.773], [5.513, 0.265, 11.708], [6.249, 7.796, 6.014], [5.566, 3.624, 6.969], [2.445, 5.132, 9.228], [6.908, 7.484, 12.396], [1.125, 0.564, 9.398], [2.477, 4.132, 6.489], [10.492, 2.224, 7.664], [9.195, 3.741, 14.167], [4.636, 1.555, 12.122], [2.751, 9.066, 9.849], [4.782, 7.62, 13.986], [5.664, 2.043, 7.282], [4.088, 3.887, 6.341], [4.992, 8.235, 8.341], [1.793, 10.145, 10.622], [6.736, 4.058, 5.921], [1.299, 5.174, 10.36], [9.41, 3.754, 5.738], [3.232, 1.284, 22.461], [9.771, 4.623, 18.029], [1.82, 6.541, 22.946], [8.924, 1.28, 14.432], [4.456, 2.864, 20.692], [8.44, 3.042, 24.425], [8.442, 10.038, 24.426], [8.657, 10.058, 16.703], [0.705, 1.291, 22.66], [5.956, 4.792, 22.661], [0.383, 10.042, 24.472], [5.709, 1.387, 20.141], [9.736, 1.29, 24.053], [7.543, 2.308, 16.574], [1.088, 9.352, 17.251], [1.821, 10.041, 22.946], [3.715, 3.285, 13.531], [8.441, 6.542, 24.428], [5.136, 5.209, 17.243], [9.48, 1.331, 16.702], [10.176, 1.039, 18.599], [5.852, 10.919, 16.459], [7.31, 6.711, 20.782], [7.254, 2.847, 20.897], [8.251, 8.57, 20.309], [7.886, 4.762, 20.367], [8.484, 8.285, 22.468], [3.191, 10.039, 24.419], [8.484, 1.286, 22.469], [0.382, 3.042, 24.473], [4.37, 6.577, 15.663], [9.569, 8.397, 18.904], [6.081, 6.582, 18.624], [5.957, 1.293, 22.66], [3.231, 4.788, 22.462], [0.703, 4.791, 22.658], [4.484, 8.291, 24.047], [10.02, 3.313, 16.719], [7.072, 10.042, 22.953], [1.819, 3.042, 22.945], [7.181, 10.275, 20.902], [5.63, 3.041, 24.474], [4.445, 6.915, 19.801], [3.402, 9.244, 18.161], [9.674, 10.138, 20.727], [4.484, 1.29, 24.046], [9.736, 4.79, 24.052], [6.938, 9.248, 16.752], [4.677, 10.243, 20.246], [0.706, 8.29, 22.659], [5.957, 8.292, 22.662], [4.027, 4.726, 20.414], [4.484, 4.791, 24.046], [5.631, 6.541, 24.474], [0.943, 5.668, 18.395], [0.47, 9.697, 19.256], [5.939, 4.82, 19.764], [7.071, 3.042, 22.952], [3.189, 3.039, 24.416], [3.191, 6.542, 24.417], [0.384, 6.54, 24.472], [9.736, 8.29, 24.052], [2.797, 7.792, 16.186], [3.484, 8.755, 20.228], [3.233, 8.287, 22.461], [9.409, 3.516, 19.635], [1.922, 9.949, 20.737], [8.481, 4.789, 22.469], [7.071, 6.542, 22.954], [5.63, 10.043, 24.474], [8.784, 1.395, 20.218], [10.087, 6.268, 20.411], [0.957, 6.401, 19.761], [0.37, 4.87, 12.776], [7.381, 1.174, 18.922], [5.445, 3.784, 13.714], [0.733, 0.963, 15.67], [8.529, 2.43, 13.622], [3.108, 4.122, 18.71], [2.787, 2.183, 16.381], [6.087, 1.922, 16.692], [2.045, 5.823, 20.708], [6.954, 8.441, 18.697], [5.311, 2.76, 15.603], [7.107, 8.595, 14.856], [2.956, 10.238, 15.873], [2.213, 1.089, 15.512], [5.281, 2.336, 17.968], [7.047, 2.675, 13.397], [2.482, 0.607, 11.644], [9.088, 2.31, 12.146], [5.57, 7.594, 16.851], [9.538, 6.224, 14.499], [3.072, 4.944, 15.814], [1.534, 7.816, 19.532], [8.01, 5.522, 18.394], [5.714, 5.241, 14.661], [3.833, 3.826, 17.062], [9.54, 5.154, 13.526], [2.528, 9.086, 16.927]]}, "notes_on_the_results": {"note": "This is one small cell. Its step scatters from cell to cell by 0.6 to 1.2 V, depending on the layer, so only the mean of many is a prediction. A state's shares are as the DFT code divides it among the atoms, and another division would give other shares. In 30 of the 114 cells in the mean, cutting 3 bonds or fewer would part the two films. The other 84 have a mean shift of −0.62 ± 0.10 V."}, "run_times": ["melt and quench of 2 cells with the learned potential PET-MAD, 64 runs (172 atoms): 2,128 to 6,033 s each on 4 vCPUs (AMD EPYC, Intel Xeon).", "r²SCAN relaxation, 127 runs (172 atoms): 105 to 955 s each on 16 vCPUs (AMD EPYC, Intel Xeon).", "HSE06 single point, 3 runs (172 atoms): 422 to 523 s each on 16 vCPUs (AMD EPYC, Intel Xeon)."]}